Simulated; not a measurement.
{"formula": "Ti2Co2In", "space_group": "Cmmm", "property": "electric field gradients and quadrupole couplings", "method": {"name": "r²SCAN", "program": "dft", "known_error": "In our tests on 74 crystals, none a known magnet or with a U, 83 quadrupole couplings lay typically 10% from the measured ones, but small ones can be far off, and in four salts with nearly degenerate d orbitals Fe's Mössbauer splittings were mostly 1.6 to 3 times too large."}, "notes": ["The gradients are for atoms at rest. Vzz is the tensor's principal value of largest size. A coupling is the size of eQVzz/h, for the isotope's tabulated quadrupole moment Q (Stone, IAEA, INDC(NDS)-0833, 2021).", "Spin–orbit coupling is left out, which can move the gradients at and beside In. In our tests it moved some heavy elements' by next to nothing, and Bi's in Bi₂Se₃ by over half.", "The gradients are those of the magnetic state, whose order, uneven filling of the orbitals or slight distortion can give a site a gradient or an asymmetry that the structure's symmetry forbids. Where it makes a site's atoms differ, the largest is given. An NQR line leaves out the hyperfine field of that order, which would split it.", "The remaining notes are on the crystal's structure and ground state.", "r²SCAN puts the magnetic metals Cr, Fe and Co too low in energy beside many of their compounds, so one that has been made can seem unstable, most of all where that element is among its competing phases.", "r²SCAN can give a metal moments that are too large, or that the real one lacks, and can choose the wrong order."], "caution": "Some of these results are doubtful; see the notes after them.", "structure": {"cell": {"a": 3.879, "b": 13.448, "c": 2.966}, "sites": [["Ti", "4i", 0, 0.1562, 0], ["Co", "4j", 0, 0.3098, 0.5], ["In", "2c", 0.5, 0, 0.5]], "relaxed_in": "r²SCAN", "starting_structure": "a calculated one from the Alexandria database"}, "values": {"sites": {"Ti": {"Vzz_1e21_V_per_m2": 3.55, "asymmetry": 0.7, "isotope": "49Ti", "quadrupole_coupling_size_MHz": 21.2, "highest_NQR_line_MHz": 4.31}, "Co": {"Vzz_1e21_V_per_m2": 6.34, "asymmetry": 0.22, "isotope": "59Co", "quadrupole_coupling_size_MHz": 64.4, "highest_NQR_line_MHz": 13.7}, "In": {"Vzz_1e21_V_per_m2": -20.8, "asymmetry": 0.23, "Vzz_axis": "along b (towards a neighbouring Co)", "isotope": "115In", "quadrupole_coupling_size_MHz": 388, "highest_NQR_line_MHz": 64.3}}}, "ground_state": {"method": "r²SCAN", "program": "dft", "energy_above_hull_meV_per_atom": 118, "magnetic_order": "antiferromagnetic"}, "notes_on_the_results": {"notes": ["By Löwdin's projections, In's p orbital along the axis of Vzz holds 1.00 electrons, and the two across it 0.79 each on average. These counts move charge from anions to cations, so they compare only between sites with like neighbours, and to about 0.03 electron. In our tests such counts followed large changes of a gradient, but not always those of about 10%.", "At Ti and Co, a coarser mesh of k-points may change the gradient by up to a quarter, or by 0.04 × 10²¹ V/m² where it is small.", "The remaining notes are on the crystal's structure and ground state.", "Another structure of this formula, one built by analogy with a form of Ti₂Ni₂In, in space group P4/mbm, lies 23 meV per atom below the crystal."]}, "run_times": {"this_property": ["r²SCAN single point with electric field gradients, 2 runs (10 atoms, spin-polarised): 38 s (1,232 k-points) and 2.4 min (2,464 k-points) on 16 vCPUs.", "r²SCAN single point (10 atoms, 576 k-points, spin-polarised): 68 s on 16 vCPUs (Intel Xeon).", "Together these used 66 vCPU-minutes."]}}